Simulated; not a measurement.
{"film": "amorphous Ga–Zn oxide (Ga:Zn = 1:5)", "defect": "one added H", "method": "Plane-wave PAW DFT in VASP 6.6.1, with the potentials In_d, Ga_d_GW, Zn, O and H, at 450 eV, in a periodic amorphous cell of about 72 metal atoms, made self-consistent at the one k-point (¼, ¼, ¼). Each run begins with a rough one in PBEsol, which in a charged cell gives a BRMIX warning, as it starts from neutral atoms. Every run is a single point at a structure that r²SCAN relaxed in our DFT code, in a cell that a learned potential had quenched. A defect's structure is a minimum from a search about one site. It needn't be the lowest there, nor its charge the stable one. The cell has one defect for about 100 O, and a uniform background cancels any charge. Its O are matched to the perfect film's by the least movement, which also names any vacant site, and a distance from the defect is from the nearest of that site and its H. r²SCAN and LAK are meta-GGAs, and HSE06 is a screened hybrid. A shift is a core electron's binding energy, as XPS sees it, less its element's mean in the perfect cell. An initial-state shift has no hole, and is that of the depth of r²SCAN's 1s level, for the metals too. A shift with the hole comes from the cost in total energy of taking an electron from one atom's O 1s, In 3d, Ga 2p or Zn 2p shell and out of the cell, while the valence electrons relax, without spin, and the atoms and the other core electrons are held. That cost less the 1s level's depth is set against its mean over eight O, or two atoms of that metal, drawn at random from the perfect cell, and the difference is added to the initial-state shift. A defect's cell is aligned with the perfect one on the levels of the half of the atoms that lie furthest from the defect. The atoms described are any hydroxyl's O, the nearest metal to any H on metal and, where electrons are trapped, the nearby metal or pair of metals whose spheres gain most s electrons in r²SCAN. Beside an H, those must also match the metals that hold the electrons in our DFT code. If that leaves no O or no metal, the most changed one is added, which is that within 4 Å whose 1s level the defect moves most, up or down. In, Ga and Zn count as bonded to O within 2.65, 2.35 and 2.5 Å, and to H within 2.45, 2.2 and 2.25, and H to O within 1.3.", "film's_making": "The film is modelled by 7 cubic, periodic and stoichiometric cells of 150 atoms, with no surface and no hydrogen of their own. A learned potential cooled each from a melt, at 30 K/ps from 1,900 to 700 K, at no pressure. Most compositions were cooled more slowly, but those like this one then tend to crystallise. 1 more of this film's cells was dropped for beginning to crystallise. r²SCAN relaxed the cells to zero pressure, though a cube keeps a shear stress of about 1 GPa, and aged them: it put a vacancy (neutral, and +2) or a proton at each O, or a hydride beside each metal atom, relaxed, undid that and relaxed again, and kept any form that was over 0.04 eV lower with no O–O or metal–metal bond. A wider search can still find lower ones. A sputtered or ALD film isn't made so, and its structure may differ.", "known_errors": "An initial-state shift can have the wrong sign beside a defect: in our first 450 or so defects, r²SCAN's hole added 0.4 to 1.0 eV at a hydroxyl, and took 0.3 to 1.0 eV from a metal with trapped electrons, 0.2 ± 0.1 from a hydride's metal and 0.1 ± 0.2 from an O beside a vacancy. Beside a charged defect that was alone, with no free carriers, the shifts would be roughly 0.2 eV higher for each positive charge and lower for each negative one, which can be 100% of them, and that isn't added. The few drawn atoms leave the zero of the shifts with a hole unsure by about 0.04 eV, or 8% of a shift of 0.5 eV. In five defects' cells, a cutoff of 600 eV or four k-points moved r²SCAN's shifts by at most 0.01 eV, or 2% of their mean size. Between gases, such shifts were within about 5% of those of PySCF with all electrons, though each metal had only two or three gases. No larger cell was tried, and no second code has repeated a film.", "lab_check": "Against hydroxyls' measured O 1s shifts in eight crystalline hydroxides and oxyhydroxides, r²SCAN's were 14% (0.16 eV) off on average, mostly too small, which passes our bar of 25%. LAK's and HSE06's were 12% off. In amorphous InGaZnO₄, ZnGa₂O₄ and ZnAl₂O₄, seven separations of O 1s from a metal's line, less the same in that metal's own oxide, were 92% (0.23 eV) off in r²SCAN, which misses that bar, though the sources themselves scatter by 0.1 to 0.3 eV. The shifts of metal–metal bonds in GaSe and InSe had the right sign and were 33% too small, but are too few for a test. No shift at a vacancy or a hydride was checked.", "series": "XPS shifts: added H atoms in amorphous Ga–Zn oxide (Ga:Zn = 1:5)", "cell": {"name": "cell 6, site 100", "atoms_with_no_defect": "Ga12 Zn60 O78", "side_Å": 12.24, "film's_density_g/cm³": 5.27}, "charge": "−1", "hydrogen_is": "H on metal", "atoms_within_4_Å_of_the_defect_or_described_below,_by_their_numbers_in_this_cell,_xyz_in_Å": "H 150: 0.00 0.00 0.00; Zn 38: 0.73 0.75 -1.29; Zn 51: -0.21 -1.51 -0.71; O 117: 1.99 -1.70 -0.09; O 105: -0.88 1.16 -2.37; Ga 9: -2.37 0.82 -1.37; O 84: -2.29 1.70 0.20; O 141: -2.20 -1.04 -1.52; O 83: 0.95 2.62 -0.71; O 81: -0.63 -2.92 0.57; O 98: 1.98 0.93 2.20; Zn 56: -0.94 3.05 -0.07; Zn 20: 3.04 -0.48 0.99; Zn 61: 1.60 2.61 1.12; O 109: 0.31 -1.81 -2.70; O 137: 2.25 0.41 -2.41; Zn 14: 1.24 -2.75 1.41; Zn 55: 0.68 0.08 3.37; O 146: 0.56 -1.77 2.93; Zn 30: -1.34 -2.35 2.37; O 100: -2.43 -0.80 2.59; O 86: -0.09 3.52 1.67; Zn 29: -1.48 -1.30 -3.37", "about_this_form": ["The perfect film here is a lower form of the cell, to which the search for this defect led, though the drawn atoms are the first form's.", "This form came from a search for H on metal, which usually isn't the lowest at this charge: in r²SCAN a hydroxyl beside a metal–metal bond is often lower."], "atoms": [{"line": "O 1s of atom 117", "is": "the most changed O within 4 Å", "neighbours_(and_how_many_O_each_metal_has)": "Zn at 1.87 Å (3 O), Zn at 1.93 Å (4 O), Zn at 1.98 Å (4 O), Zn at 2.29 Å (4 O)", "from_the_defect_Å": 2.61, "in_the_perfect_film": "Zn at 2.03 Å (4 O), Zn at 2.08 Å (4 O), Zn at 2.09 Å (4 O), Zn at 2.11 Å (4 O), Zn at 2.25 Å (4 O)", "moved_from_there_Å": 0.61, "initial-state_shift_in_r²SCAN_eV": -0.28, "of_which_the_change_from_the_perfect_film_eV": -0.86, "shift_with_the_hole_eV": {"r²SCAN": -0.32, "LAK": -0.34, "HSE06": -0.35}}, {"line": "Zn 2p of atom 38", "is": "the nearest metal to an H on metal", "neighbours": "O at 1.92, 1.97 and 1.98 Å; H at 1.66 Å; nearest metal Zn at 2.52 Å", "from_the_defect_Å": 1.66, "in_the_perfect_film": "O at 1.93, 1.95, 1.97 and 2.25 Å; nearest metal Zn at 2.73 Å", "moved_from_there_Å": 0.36, "initial-state_shift_in_r²SCAN_eV": 0.1, "of_which_the_change_from_the_perfect_film_eV": -0.42, "shift_with_the_hole_eV": {"r²SCAN": -0.31, "LAK": -0.37, "HSE06": -0.4}}], "other_atoms_within_4_Å": {"columns": "the atom (and its neighbours), its distance from the defect in Å, its initial-state shift in r²SCAN, and the change in that from the perfect film, in eV", "rows": ["Zn 51 (4 O and 1 H, was 4 O) 1.68 0.38 -0.43", "O 105 (GaZn2) 2.78 -0.71 -0.52", "Ga 9 (4 O) 2.86 -0.50 -0.34", "O 84 (GaZn2) 2.86 -0.77 -0.24", "O 141 (GaZn3) 2.87 0.15 -0.40", "O 83 (Zn4) 2.88 -0.30 -0.39", "O 81 (Zn4) 3.04 -0.05 -0.18", "O 98 (GaZn3) 3.10 0.68 -0.04", "Zn 56 (4 O) 3.19 -0.54 -0.17", "Zn 20 (4 O) 3.23 -0.09 -0.30", "Zn 61 (4 O) 3.26 -0.03 -0.01", "O 109 (Zn4) 3.26 0.12 -0.22", "O 137 (Zn3, was Zn4) 3.32 -0.60 -0.60", "Zn 14 (4 O) 3.32 -0.17 -0.26", "Zn 55 (3 O, was 4 O) 3.44 0.39 0.04", "O 146 (Zn4) 3.47 -0.16 -0.04", "Zn 30 (4 O) 3.60 -0.57 -0.02", "O 100 (GaZn2) 3.64 -0.66 0.00", "O 86 (Zn4) 3.89 -0.26 -0.12", "Zn 29 (4 O) 3.90 0.11 -0.14"]}, "initial-state_shifts_in_r²SCAN_of_the_cell's_78_O": {"mean_change_from_the_perfect_film_of_the_12_within_4_Å_eV": -0.3, "greatest_eV": {"here": 0.81, "at_the_same_sites_in_the_perfect_film": 0.87}, "number_over_+0.8_eV": {"here": 1, "at_the_same_sites_in_the_perfect_film": 1}}, "rough_addition_to_the_shifts_beside_the_defect_if_it_were_alone,_with_no_background_or_free_carriers,_as_a_point_charge_in_the_film's_calculated_static_permittivity_eV": -0.25, "mean_seconds_for_one_hole_on_16_vCPUs,_with_the_last_two_starting_from_r²SCAN's_orbitals": {"the start in PBEsol": 244, "r²SCAN": 262, "LAK": 298, "HSE06": 2452}, "run_times": ["r²SCAN ground state, with core levels and field gradients, in VASP, 2 runs (150 to 151 atoms): 423 to 495 s each on 16 vCPUs (AMD EPYC, Intel Xeon).", "single points with a core hole in r²SCAN, then LAK, then HSE06, in VASP, 2 runs (151 atoms): 2,798 to 3,715 s each on 16 vCPUs (AMD EPYC, Intel Xeon).", "LAK ground state, with core levels and field gradients, in VASP (151 atoms): 343 s on 16 vCPUs (Intel Xeon).", "HSE06 ground state, with core levels and field gradients, in VASP (151 atoms): 2,344 s on 16 vCPUs (AMD EPYC)."]}